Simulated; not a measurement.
{"series": "Exchange of Me in SiMe3(OEt) with a co-reactant, in the gas", "what_changes": "the co-reactant", "about": "These values are gathered from the members' own records, and the series may have further members that aren't given here. A pair of members is compared in the methods that have both. The methods disagree on it if two put it in opposite orders, each by more than any stated margin, and it's otherwise too close to tell if one is within that margin. Signs are counted likewise. A percentage is null where the mean size is within the margin. Agreement between methods doesn't show that they're right.", "quantities": [{"quantity": "the reaction's enthalpy at 298 K, in kJ/mol", "methods_and_checks": ["Single points, in Gaussian bases, on PBE0-D3(BJ) structures, with shared vibrational and spin–orbit terms. CCSD(T) is in a triple-zeta basis, with MP2's correction to quadruple zeta. A member may never have been made. The check that follows covers only the members that are marked as within it. On 30 measured exchange enthalpies (nearly all the mean, per ligand, of replacing all of a centre's halides, methyls or hydrides with HF or water), ωB97M-V is off by a mean of 5 kJ/mol (11%), and passes the marks that were set beforehand."], "members": [{"member": "HF, which leaves F on the centre and gives H–Me", "note": "It's within the check.", "ωB97M-V": -160.2, "PBE0-D3(BJ)": -151.3, "r²SCAN-D4": -165.4, "ωB97M(2)": -160.3, "CCSD(T)": -160.8}, {"member": "NH3, which leaves NH2 on the centre and gives H–Me", "note": "It's within the check.", "ωB97M-V": -66.9, "PBE0-D3(BJ)": -62.6, "r²SCAN-D4": -67.5, "ωB97M(2)": -67.4, "CCSD(T)": -67.6}, {"member": "H2O, which leaves OH on the centre and gives H–Me", "note": "It's within the check.", "ωB97M-V": -113.1, "PBE0-D3(BJ)": -106.1, "r²SCAN-D4": -116.6, "ωB97M(2)": -114.0, "CCSD(T)": -114.5}], "agreement": {"margin": 4.0, "all methods": {"on_each_member's_sign": {"agree": 3, "disagree": 0}, "on_each_pair's_order": {"agree": 3, "disagree": 0}}, "PBE0-D3(BJ) against ωB97M-V": {"on_each_member's_sign": {"agree": 3, "disagree": 0}, "on_each_pair's_order": {"agree": 3, "disagree": 0}, "mean_difference": 6.73, "mean_absolute_difference_as_percent_of_the_mean_size": 5.9, "mean_absolute_difference_in_changes_between_members_as_percent_of_their_mean_size": 4.9}, "r²SCAN-D4 against ωB97M-V": {"on_each_member's_sign": {"agree": 3, "disagree": 0}, "on_each_pair's_order": {"agree": 3, "disagree": 0}, "mean_difference": -3.1, "mean_absolute_difference_as_percent_of_the_mean_size": 2.7, "mean_absolute_difference_in_changes_between_members_as_percent_of_their_mean_size": 4.9}, "ωB97M(2) against ωB97M-V": {"on_each_member's_sign": {"agree": 3, "disagree": 0}, "on_each_pair's_order": {"agree": 3, "disagree": 0}, "mean_difference": -0.5, "mean_absolute_difference_as_percent_of_the_mean_size": 0.4, "mean_absolute_difference_in_changes_between_members_as_percent_of_their_mean_size": 0.9}, "CCSD(T) against ωB97M-V": {"on_each_member's_sign": {"agree": 3, "disagree": 0}, "on_each_pair's_order": {"agree": 3, "disagree": 0}, "mean_difference": -0.9, "mean_absolute_difference_as_percent_of_the_mean_size": 0.8, "mean_absolute_difference_in_changes_between_members_as_percent_of_their_mean_size": 0.9}}}, {"quantity": "the saddle point's enthalpy over the separate reactants at 298 K, in kJ/mol", "methods_and_checks": ["Single points, in Gaussian bases, on PBE0-D3(BJ) structures, with shared vibrational and spin–orbit terms. CCSD(T) is in a triple-zeta basis, with MP2's correction to quadruple zeta. A member may never have been made. The check that follows covers only the members that are marked as within it. A check on 9 measured activation energies (of β-hydride elimination from alkyls of B, Al and Ga, and of the decay of SiH4, Si2H6 and GeH4) missed its marks, as only 5 gave a saddle in PBE0. With ωB97M-V added for such saddles, 9 of the same cases give one, and ωB97M-V is off by a mean of 10 kJ/mol (6.3%), and most on Si2H6, whose saddle lies under its products. Its changes between like molecules are 83% off, and too few are clear for a verdict. Any complex of the two reactants isn't calculated here. Where a Lewis acid meets a base such as NH3 or H2O, the barrier from their complex can be higher by 100 kJ/mol or more."], "members": [{"member": "HF, which leaves F on the centre and gives H–Me", "ωB97M-V": 123.6, "PBE0-D3(BJ)": 120.7, "r²SCAN-D4": 108.5, "ωB97M(2)": 132.3, "CCSD(T)": 138.4}, {"member": "NH3, which leaves NH2 on the centre and gives H–Me", "ωB97M-V": 195.7, "PBE0-D3(BJ)": 185.9, "r²SCAN-D4": 184.5, "ωB97M(2)": 202.4, "CCSD(T)": 202.4}, {"member": "H2O, which leaves OH on the centre and gives H–Me", "ωB97M-V": 178.3, "PBE0-D3(BJ)": 173.4, "r²SCAN-D4": 167.1, "ωB97M(2)": 185.8, "CCSD(T)": 187.0}], "agreement": {"margin": 4.0, "all methods": {"on_each_member's_sign": {"agree": 3, "disagree": 0}, "on_each_pair's_order": {"agree": 3, "disagree": 0}}, "PBE0-D3(BJ) against ωB97M-V": {"on_each_member's_sign": {"agree": 3, "disagree": 0}, "on_each_pair's_order": {"agree": 3, "disagree": 0}, "mean_difference": -5.87, "mean_absolute_difference_as_percent_of_the_mean_size": 3.5, "mean_absolute_difference_in_changes_between_members_as_percent_of_their_mean_size": 9.6}, "r²SCAN-D4 against ωB97M-V": {"on_each_member's_sign": {"agree": 3, "disagree": 0}, "on_each_pair's_order": {"agree": 3, "disagree": 0}, "mean_difference": -12.5, "mean_absolute_difference_as_percent_of_the_mean_size": 7.5, "mean_absolute_difference_in_changes_between_members_as_percent_of_their_mean_size": 5.4}, "ωB97M(2) against ωB97M-V": {"on_each_member's_sign": {"agree": 3, "disagree": 0}, "on_each_pair's_order": {"agree": 3, "disagree": 0}, "mean_difference": 7.63, "mean_absolute_difference_as_percent_of_the_mean_size": 4.6, "mean_absolute_difference_in_changes_between_members_as_percent_of_their_mean_size": 2.8}, "CCSD(T) against ωB97M-V": {"on_each_member's_sign": {"agree": 3, "disagree": 0}, "on_each_pair's_order": {"agree": 3, "disagree": 0}, "mean_difference": 10.1, "mean_absolute_difference_as_percent_of_the_mean_size": 6.1, "mean_absolute_difference_in_changes_between_members_as_percent_of_their_mean_size": 11.2}}}]}